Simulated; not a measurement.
{"formula": "La3As2O", "space_group": "Pnma", "property": "relaxed structure and formation energy", "method": {"name": "r²SCAN+rVV10", "program": "dft"}, "notes": ["A learned potential took the relaxation's first steps, and DFT finished it. No distortion of lower symmetry was looked for, except any that an order of spins or orbitals brings, so the crystal may be unstable against one.", "The hull is built from a list of measured and predicted phases of these elements, in the same method. Most of those were relaxed by a learned potential and then loosely by DFT, which in a few left the potential's cell as it was.", "The states at the Fermi level are averaged over about 0.1 eV.", "A label such as La1 counts that element's sites, in the structure's order.", "The formation energy is relative to double hcp La, grey As and O₂ molecules.", "Our list of phases has no other structure of this formula, so none was compared."], "structure": {"cell": {"a": 8.609, "b": 4.262, "c": 16.892}, "sites": [["La", "4c", 0.0021, 0.25, 0.1043], ["La", "4c", 0.1365, 0.25, 0.573], ["La", "4c", 0.3303, 0.25, 0.7739], ["As", "4c", 0.2446, 0.25, 0.9613], ["As", "4c", 0.407, 0.25, 0.2153], ["O", "4c", 0.3798, 0.25, 0.6372]], "relaxed_in": "r²SCAN+rVV10", "before_relaxation": {"source": "a calculated one from the Alexandria database", "space_group": "Pnma", "cell": {"a": 8.682, "b": 4.273, "c": 16.985}, "sites": [["La", "4c", 0.003, 0.25, 0.1044], ["La", "4c", 0.1381, 0.25, 0.5725], ["La", "4c", 0.3298, 0.25, 0.7737], ["As", "4c", 0.2434, 0.25, 0.9611], ["As", "4c", 0.4084, 0.25, 0.2154], ["O", "4c", 0.378, 0.25, 0.6374]]}}, "values": {"formation_energy_eV_per_atom": -2.234, "energy_above_hull_meV_per_atom": 33, "cohesive_energy_eV_per_atom": 5.84, "band_gap_eV": 0.0, "states_at_fermi_level_per_eV_per_atom": 0.53, "unenhanced_sommerfeld_coefficient_mJ_per_K2_per_mol_of_atoms": 1.24, "density_g_per_cm3": 6.24, "volume_Å3_per_atom": 25.82, "magnetic_order": "none", "dimensions_of_bonding": 3, "is_polar": false, "nearest_neighbours_Å": {"La–O": 2.35, "La–As": 3.03}, "neighbours": {"La1": "2 O at 2.43 Å (123° apart) and 4 As (1 at 3.16, 1 at 3.19 and 2 at 3.21 Å) [1 more As at 3.96 Å]", "La2": "1 O at 2.36 Å, 5 As (2 at 3.03, 2 at 3.23 and 1 at 3.42 Å) and 6 La at 3.69 to 4.02 Å [LaOAs₅ octahedron, uneven bonds, angles 76 to 103°]", "La3": "1 O at 2.35 Å, 5 As (4 at 3.11 and 1 at 3.25 Å) and 4 La (1 at 3.69, 1 at 3.78 and 2 at 3.85 Å) [LaOAs₅ octahedron, angles 79 to 99°]", "As1": "7 La at 3.03 to 3.42 Å", "As2": "7 La (4 at 3.11, 1 at 3.16 and 2 at 3.23 Å)", "O": "4 La (1 at 2.35, 1 at 2.36 and 2 at 2.43 Å)"}, "lowest_mixture_of_other_formulas": [{"formula": "LaAs", "space_group": "Fm-3m", "share_of_atoms": 0.667, "formation_energy_eV_per_atom": -1.834, "structure_is_from": "the Materials Project"}, {"formula": "LaO", "space_group": "Fm-3m", "share_of_atoms": 0.333, "formation_energy_eV_per_atom": -3.13, "structure_is_from": "the Materials Project"}], "energy_above_that_mixture_meV_per_atom": 33}, "notes_on_the_results": {"notes": ["Through its 4 As and 2 O, La1 shares edges with 11 La, and corners with 8 La (La–As–La 126 to 155°). Through its 5 As and 1 O, La2 shares faces with 2 La, edges with 7 La, and corners with 13 La (La–As–La 122 to 155°). Through its 5 As and 1 O, La3 shares faces with 2 La, edges with 8 La, and corners with 11 La (La–As–La 122 to 158°).", "The relaxed crystal is itself among the listed phases, one from Alexandria.", "No lower state came from starting with parallel or opposed spins."], "on_the_method": {"known_error": "On compounds with a large volume per atom in our tests, it missed measured formation enthalpies by 0.06 eV per atom and volumes by 1.7% on average. Its competing phases and elements may have used any of our builds. Put on one zero, their energies agreed within 0.13 meV per atom in nine of ten, but about one magnetic run in fifty ended in another state."}}, "run_times": {"relaxation_and_ground_state": ["The learned potential PET-MAD, first guess at the structure, which DFT may not use (24 atoms): 14 s on 4 vCPUs (AMD EPYC).", "r²SCAN+rVV10 single point (24 atoms, 16 k-points, spin-polarised): 78 s on 4 vCPUs (Intel Xeon).", "r²SCAN+rVV10 single point, 15 runs: from 11 s (24 atoms, 56 k-points, light settings) to 86 s (24 atoms, 56 k-points, spin-polarised, light settings) on 16 vCPUs (Intel Xeon), summing to 9.9 min.", "r²SCAN+rVV10 relaxation (24 atoms, 72 k-points, 5 steps): 21 s on 16 vCPUs (AMD EPYC).", "r²SCAN+rVV10 single point with band energies (24 atoms, 80 k-points, bands at 108 k-points): 48 s on 16 vCPUs (Intel Xeon).", "Together these used 3.0 vCPU-hours."]}}